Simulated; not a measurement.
{"formula": "K2TeI6", "space_group": "P2_1/c", "property": "point defect", "of": {"defect": "K vacancy"}, "method": {"name": "r²SCAN+rVV10 supercell at one k-point, searched from several starting structures in PBEsol, corrected for its size, and set against HSE06's band edges", "program": "VASP 6.6.1, with our DFT code for the band edges and the permittivity, and pydefect 0.10.1 for the correction", "known_error": "This sort of defect wasn't checked systematically, but donors' levels deeper than 0.1 eV were 0.4 eV from measured ones on average, and anion vacancies' 0.6 eV, and localised holes were up to 0.8 eV too deep; formation energies were 0.5 eV off for Schottky and Frenkel pairs, nearly all in halides, and a like calculation of neutral oxygen vacancies was 0.8 eV off."}, "notes": ["Charges from +1 to −1 were calculated, in a supercell of 54 atoms whose images lie 11.4 Å apart. There, at one mean-value k-point, away from Γ, VASP relaxed eight defect structures with PBEsol, and then, with r²SCAN+rVV10, the best at each charge that the defect held. A relaxation stops, often at its first step in the second functional, once it is predicted to gain under 4 meV more in the first or 8 meV in the second, and that gain is counted. One that runs out of steps may have up to 50 meV left. The size correction (after Kumagai and Oba) uses a static permittivity of 8.2 to 8.8 by axis.", "Only the nearest neighbours are listed, so longer bonds may be left out.", "The remaining notes are on the crystal's structure and ground state.", "The gap of a halide in r²SCAN+rVV10 is typically 25 to 35% too narrow, by our tests.", "With spin–orbit coupling a gap in r²SCAN+rVV10 is usually too narrow, so it needn't be nearer the real one than the gap without."], "caution": "Some of these results are doubtful; see the notes after them.", "values": {"host_band_gap_eV": 2.17, "stable_charges": [0, -1], "further_charges_may_be_stable": true, "transition_levels": [{"charges": "0/-1", "above_valence_band_eV": 0.47, "below_conduction_band_eV": 1.7, "kind": "hole localised at the defect"}], "formation_energy_with_fermi_level_at_valence_band_top_eV": {"+1": 1.17, "0": 1.15, "-1": 1.62}, "formation_energy_with_fermi_level_in_mid_gap_eV": 0.54, "growth_for_these_energies": {"chemical_potentials_from_elements_at_0_K_eV": {"K": -3.15}, "in_equilibrium_with": ["elemental Te", "solid KI from the Materials Project"]}, "unpaired_electrons": {"0": 1, "-1": 0}, "capture_of_a_carrier": {"charge_before": 0, "captures": "electron", "zero_phonon_line_eV": 1.69, "relaxation_energy_eV": 0.95, "mean_phonon_energy_meV": 12, "huang_rhys_factor": 78.5, "classical_barrier_to_nonradiative_capture_eV": 0.14, "emission_peak_if_radiative_eV": 0.74, "emission_width_at_300_K_eV": 0.53}}, "structure": {"cell": {"a": 7.889, "b": 8.269, "c": 13.759, "beta": 124.45}, "sites": [["K", "4e", 0.2818, 0.0854, 0.7532], ["Te", "2a", 0, 0, 0], ["I", "4e", 0.1636, 0.0047, 0.2533], ["I", "4e", 0.2307, 0.6976, 0.0382], ["I", "4e", 0.3529, 0.1968, 0.0466]], "relaxed_in": "r²SCAN+rVV10", "starting_structure": "a calculated one from the Materials Project"}, "ground_state": {"method": "r²SCAN+rVV10", "program": "our DFT code", "energy_above_hull_meV_per_atom": 0, "magnetic_order": "none"}, "notes_on_the_results": {"notes": ["Aligned by the mean electrostatic potential, HSE06's valence-band top lies 0.21 eV below r²SCAN+rVV10's, and its conduction-band bottom 0.15 eV above r²SCAN+rVV10's, whose gap is 1.81 eV with the supercell's settings. These values leave out spin–orbit coupling, which narrows the ground state's gap by 0.24 eV. Unless it is said below, a deep level stays put while those edges move, so its depth changes by that edge's shift.", "At the level (0/−1) the hole is localised on a pair of I that were 4.24 Å apart. Its energy is taken from the orbital that it empties, in the distorted cell with that orbital filled, since r²SCAN would spread it out, and moves with the valence-band top from r²SCAN to HSE06. It isn't known whether the defect can turn positive, since no starting structure put a second hole into the first one's distortion.", "At a charge of −1, its 8 nearest I (at first 3.52 to 3.86 Å away) move by under 0.05 Å on average. At a charge of 0 the defect has the localised hole. It is shared by two I, which close from 4.24 to 3.40 Å and hold 50% and 40% of its orbital. Another bond of 2.90 Å, between one I and one Te, lengthens by 0.15 Å.", "At a charge of +1 it or the atoms near it can rearrange, but the best such structure that was found misses being stable by 0.02 eV where it comes nearest: one I atom nearby moves 2.2 Å towards the site, and then has 1 I at 2.93 Å, 1 Te at 3.33 Å and 1 K at 3.48 Å, and 3 atoms have between them formed 2 I–I bonds of 2.93 to 2.97 Å.", "By these energies the crystal can't form from I₂ at 1000 K and 1 bar (−1.06 eV for I), so the growth that needs the least of that gas is taken, whether or not it is the best.", "At a charge of 0 the defect can capture an electron from the conduction-band bottom, which frees 1.69 eV. The atoms then move, by 12.4 amu^½ Å in mass-weighted distance, and give 0.95 eV to phonons, so the emission peaks at 0.74 eV. Of that relaxation, 0.12 eV is the correction for the cell's size, mostly for the ions' polarisation beyond it. The motion and its forces are only those within the cell. By the forces that set off that motion, the phonons' mean energy is 12 meV, and so the Huang–Rhys factor is 79. That makes the band 0.25 eV wide at half its height in the cold, and 0.53 eV at 300 K. The two states' parabolas cross 0.14 eV up, which is the classical barrier to capture without light. Any error in HSE06's gap passes into these energies. Stiff modes rule the phonons' mean energy, so the Huang–Rhys factor is a lower bound. The electron is taken from its band's edge, though by this method it first traps itself in this crystal, by 0.26 eV, which would lower the zero-phonon line by as much. In our tests in GaN, this method's emission peaks were 0.15 to 0.9 eV too low.", "Whether the perfect crystal traps a hole as deeply isn't known.", "With the Fermi level less than 0.55 eV below the conduction-band bottom its energy is below zero, so it would form until it had pushed the Fermi level back.", "The remaining notes are on the crystal's structure and ground state.", "Only estimates put some other structures of this formula higher, so one may still be lower. They rest partly on a stored DFT result in our DFT code's r²SCAN, shifted by a fit to the scale of our DFT code's r²SCAN+rVV10, and partly on a structure that a learned potential relaxed, and DFT didn't.", "The ground state's band edges weren't searched for again with spin–orbit coupling, so its gap with that may be too wide."]}, "run_times": {"this_property": ["Our DFT code, r²SCAN single point (18 atoms, 18 k-points): 20 s on 4 vCPUs (AMD EPYC).", "Our DFT code, r²SCAN single point (18 atoms, 60 k-points): 16 s on 16 vCPUs (AMD EPYC).", "Our DFT code, r²SCAN single point with band energies, 6 runs (18 atoms): from 9 s (36 k-points, bands at 4 k-points) to 25 s (18 k-points, bands at 56 k-points) on 16 vCPUs (AMD EPYC), summing to 86 s.", "Our DFT code, HSE06 single point with band energies (18 atoms, 18 k-points, bands at 4 k-points): 3.4 min on 32 vCPUs (AMD EPYC).", "Our DFT code, r²SCAN DFPT Γ-point phonons, permittivity and Born charges with their ground state (18 atoms, 24 k-points, further k-points of its own for the field's response): 3.5 min on 16 vCPUs (Intel Xeon).", "pydefect, finite-size charge corrections, 18 runs: 2 to 4 s each on 4 vCPUs, summing to 54 s.", "Its runs, timed or not, include those on the perfect crystal, and any on an element, but not those behind its hull of competing phases."]}}